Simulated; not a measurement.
{"formula": "Mg3ZrPt4", "space_group": "P4/mmm", "property": "magnetic ground state among collinear orders", "method": {"name": "r²SCAN", "program": "dft", "known_error": "On metals with no moment on V to Ni or in an f shell in our tests, it told rightly whether a magnet has a net moment or is an antiferromagnet in 4 of 7, gave moments to 7 of 18 that have no magnetic order, and made weak magnets' moments several times too large. Its competing phases and elements may have used any of our builds. Put on one zero, their energies agreed within 0.13 meV per atom in nine of ten, but about one magnetic run in fifty ended in another state."}, "notes": ["The moments are spins alone, and a site's is that within a sphere whose radius is about 0.4 of its atom's shortest bond.", "The values with spin–orbit coupling rest on a further run, with no atom moved and the spins started along c. All the others leave it out."], "caution": "Some of these results are doubtful; see the notes after them.", "values": {"magnetic_order": "antiferromagnetic", "kind_of_order_is_decided_in_this_method": false, "net_moment_μB_per_formula_unit": 0.0, "site_moments_μB": {"Zr": [0.26, -0.26]}, "with_spin_orbit": {"sizes_of_spin_moments_μB": {"Zr": 0.26}}, "without_it_on_the_same_k_points": {"sizes_of_spin_moments_μB": {"Zr": 0.26}}, "list_of_orders": [{"order": "parallel spins", "energy_meV_per_magnetic_atom": 0}, {"order": "the ground state's order (spins opposed in all of the Zr–Zr pairs at 13.92 Å)", "energy_meV_per_magnetic_atom": 0.0}, {"order": "no moments", "energy_meV_per_magnetic_atom": 17.0}]}, "structure": {"cell": {"a": 3.045, "c": 13.92}, "sites": [["Mg", "1a", 0, 0, 0], ["Mg", "2g", 0, 0, 0.2386], ["Zr", "1b", 0, 0, 0.5], ["Pt", "2h", 0.5, 0.5, 0.1196], ["Pt", "2h", 0.5, 0.5, 0.3629]], "relaxed_in": "r²SCAN", "starting_structure": "a guess, made by putting other elements into a known structure and scaling its cell"}, "ground_state": {"method": "r²SCAN", "program": "dft", "energy_above_hull_meV_per_atom": 48}, "notes_on_the_results": {"notes": ["By their coarse meshes of k-points, the list's energies can be several meV off.", "Another structure of this formula, one from Alexandria in space group Pmma, lies 41 meV per atom below the crystal.", "The magnetic order is undecided, since the lowest states are too close to rank with confidence. One of them has a net moment of 0.4 μB per formula unit, and the values are for another. Spins are parallel out to 13.62 Å, and opposed in all of the Zr–Zr pairs at 13.92 Å and in all at 14.25 Å. The spins form alternating (001) layers, 13.9 Å apart. DFT often gives a metal weak moments that the real one lacks, so this one's may not be real.", "This is the lowest state found from eight collinear starts. The list's distances and energies, per Zr, are from rougher runs with fewer k-points, on the structure relaxed from parallel spins. With the full k-points, and relaxed only where that promised a gain, this state lies 0.3 meV per Zr below parallel spins. Relaxing this order promised next to no gain, so its structure is the one to which the parallel start relaxed."]}}